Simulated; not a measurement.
{"material": "amorphous SiO₂/largely crystalline HfO₂ with an oxide layer of 50% Hg and 50% Yb", "family": "dipole layers between amorphous silica and largely crystalline hafnia", "design": {"dopant": "Yb", "codopant": "Hg", "share": 50}, "added_cations_1e14_per_cm2": {"Hg": 3.63, "Yb": 3.63}, "method": "Learned potentials made this structure. NEP89 quenched the two films, and PET-MAD relaxed them, and then, with every mass set to 25 u, melted the middle of the stack at 5000 K, held it at 3200 K for 4.5 ps, cooled it to 1400 K in 9 ps and then to 100 K, and relaxed it. r²SCAN in VASP at 420 eV (PAW, Γ point, dipole correction) then relaxed it for up to 12 steps, towards 0.12 eV/Å. Atoms tagged 0 stayed where the potentials put them, and those tagged 2 moved as one body. A threshold shift is the vacuum step of a blank, which is the same stack with a layer of HfO₂, less this stack's. The learned potential is poor for open 4f shells, so it melted Lu in place of Yb, and only the DFT relaxation tells the two apart. There Yb is trivalent, with its 4f electrons held in the core, so their levels are left out of the gap. Our DFT code has no PAW file of Eu, Gd or Yb with 4f in the core, so VASP calculated these cells. The undoped ones are our DFT code's.", "check_against_measurements": "This method missed its check: for six elements, differences between mean shifts were 0.32 V off, where 0.25 was allowed and predicting no change gives 0.44. That supports a large change's direction, and not its size. The other quantities are unchecked. No measured shift was compared for Hg. No measured shift was compared for Yb.", "limits": "There is no silicon channel, gate metal or fixed charge, and the layer was put at the interface by hand. The potentials have no explicit long-range electrostatics. PET-MAD's energies favour large dipoles more than r²SCAN's do, so it probably exaggerates differences between layers. The slab's free faces can set its gap. The melt's height is fixed by an assumed volume for each oxide, which the added thickness mostly repeats.", "note": "This is one small glass. Its step scatters from glass to glass by 0.6 to 1.2 V, depending on the layer, so only the mean of many is a prediction. A state's shares are of its weight inside VASP's PAW spheres, and another division would give other shares.", "zero_of_the_shifts": "The blank only adds HfO₂ to HfO₂, which should shift nothing, yet its vacuum step lies 0.26 ± 0.05 V from that of the stack with no layer, for an unknown cause. So the zero of these shifts is unsure by about that much, and those from the blank were mostly more negative than the measured ones.", "left_out_of_the_mean_because": "the gap was under 0.2 eV", "r2SCAN": {"vacuum_step_hafnia_less_silica_eV": -1.919, "slab_gap_eV": 0.064, "highest_filled_state_shares": {"Si": 0.0, "O": 0.92, "Hf": 0.0, "Hg": 0.03, "Yb": 0.05}, "lowest_empty_state_shares": {"Si": 0.0, "O": 0.89, "Hf": 0.03, "Hg": 0.06, "Yb": 0.02}, "threshold_shift_V": -0.164, "largest_force_left_eV_per_angstrom": 0.662, "dopants": {"Hg": {"effective_coordination_number": 1.65, "oxygen_bond_angstrom": 2.111, "share_of_its_oxygens_on_Si": 0.5, "share_of_its_oxygens_on_Hf": 0.33}, "Yb": {"effective_coordination_number": 5.15, "oxygen_bond_angstrom": 2.181, "share_of_its_oxygens_on_Si": 0.6, "share_of_its_oxygens_on_Hf": 0.4}}, "Si_O_Si_bridges": 40, "oxygens_on_one_Si": 16, "O_O_bonds": 0}, "structure_from_the_learned_potentials": {"cell_angstrom": [10.5, 10.5, 29.0], "elements": "Si Si Si O O Si O Si O O O O O Si O Si O Si O O O Si O O Si O O O O O Si Si Si O Si Si O Si O O O O Si O Si O O O O O Si Si O O O Si Si O O O Si O O Si O O O O O O O O Hf O O O Hf O O O O O O O O O O O Hf Hf O O O O Hf O Hf Hf Hf Hf Hf O O O O Hf O Hf O Hf Hf O O O O Hf O O Hf O Hf Hf Hf O O Hf Hf O Hf Hf O O O O Hf O O O O O O O O O O O Hg O O O Yb Yb Hg Hg O O O O Hg Yb O Yb", "tags": "100000100111101010100010000011111100110000011010001111111110111101101000122212212212222111111221112121211212122211211122211221112212212111221221111111111111111111", "positions_angstrom": [[5.692, 5.931, 12.714], [4.351, 6.326, 8.764], [2.448, 8.462, 7.916], [2.838, 4.144, 6.076], [7.627, 9.33, 5.218], [5.653, 1.527, 7.665], [5.162, 0.738, 8.946], [7.677, 0.293, 5.912], [6.146, 0.677, 6.346], [10.292, 3.485, 10.103], [7.133, 3.106, 14.022], [3.813, 6.418, 10.271], [4.157, 5.251, 12.45], [7.079, 5.138, 6.018], [7.294, 9.104, 10.999], [1.261, 4.443, 6.325], [2.209, 4.445, 10.504], [0.442, 7.311, 6.266], [4.748, 9.064, 10.367], [1.574, 8.473, 6.532], [0.241, 3.421, 5.524], [9.214, 2.897, 5.84], [8.238, 2.816, 11.595], [8.537, 1.519, 5.181], [8.112, 7.9, 5.848], [5.745, 7.101, 8.606], [7.882, 7.853, 7.469], [10.353, 6.924, 7.717], [9.067, 1.252, 9.659], [3.516, 1.24, 16.371], [0.149, 7.455, 9.217], [8.436, 7.966, 10.844], [2.721, 1.69, 15.037], [0.294, 6.045, 9.994], [7.291, 6.694, 8.458], [4.309, 4.074, 6.754], [10.276, 4.508, 16.48], [6.912, 3.258, 12.404], [3.362, 9.729, 8.264], [4.557, 2.524, 7.066], [8.149, 4.062, 5.456], [8.451, 0.153, 7.33], [8.473, 1.536, 8.198], [9.079, 7.587, 12.235], [4.027, 10.314, 9.62], [7.405, 5.312, 7.61], [1.501, 8.322, 9.215], [3.285, 7.091, 7.83], [7.002, 2.208, 8.268], [9.685, 7.836, 5.414], [5.786, 8.947, 11.604], [9.546, 2.257, 10.854], [7.909, 6.678, 9.935], [2.565, 6.413, 18.137], [0.112, 1.58, 11.832], [9.294, 5.675, 15.686], [1.292, 3.918, 16.235], [9.616, 8.501, 9.859], [9.525, 5.41, 14.148], [4.376, 4.826, 8.188], [2.907, 5.662, 11.378], [2.551, 0.449, 14.038], [1.881, 6.421, 12.322], [0.84, 4.56, 9.587], [0.984, 4.418, 7.945], [3.162, 0.624, 10.672], [2.094, 3.643, 17.658], [9.368, 2.627, 7.438], [9.594, 7.232, 16.026], [7.318, 6.586, 5.283], [1.026, 5.926, 5.688], [5.529, 4.662, 5.828], [1.184, 9.819, 19.622], [3.767, 6.377, 21.996], [6.254, 1.131, 23.755], [3.767, 9.876, 21.998], [6.388, 2.871, 19.665], [6.296, 6.377, 21.798], [1.049, 6.373, 21.819], [7.558, 4.772, 19.586], [6.253, 4.628, 23.753], [3.455, 1.123, 23.816], [10.402, 1.076, 20.213], [8.694, 8.125, 23.819], [1.009, 4.624, 23.776], [6.254, 8.134, 23.748], [9.023, 2.87, 22.004], [7.65, 1.119, 20.112], [6.561, 9.873, 19.684], [3.861, 8.045, 18.421], [4.665, 4.766, 16.515], [10.301, 4.456, 20.15], [2.356, 4.597, 19.978], [6.296, 9.884, 21.794], [2.306, 6.374, 23.399], [7.935, 5.164, 16.477], [1.171, 6.41, 19.669], [9.093, 4.386, 18.316], [10.141, 1.122, 22.299], [9.008, 1.078, 18.639], [7.547, 9.875, 23.383], [2.44, 8.183, 19.914], [1.05, 9.875, 21.818], [2.343, 1.184, 19.486], [10.056, 6.247, 18.47], [2.305, 2.873, 23.398], [7.747, 8.221, 20.014], [10.138, 4.622, 22.301], [5.073, 6.291, 18.385], [7.547, 6.375, 23.386], [2.306, 9.874, 23.399], [9.023, 9.873, 22.002], [7.206, 7.193, 17.794], [7.785, 10.069, 18.033], [6.298, 2.873, 21.796], [1.185, 2.93, 19.674], [4.825, 2.815, 18.309], [5.138, 1.104, 20.131], [7.546, 2.871, 23.385], [3.454, 8.124, 23.815], [4.885, 4.627, 22.28], [3.8, 4.673, 18.483], [6.627, 6.589, 19.71], [1.051, 2.868, 21.817], [3.769, 2.876, 22.0], [6.033, 6.221, 16.429], [3.918, 1.004, 18.29], [5.143, 8.136, 20.127], [4.884, 8.128, 22.277], [4.886, 1.126, 22.279], [10.456, 8.191, 20.115], [1.01, 8.126, 23.776], [8.693, 4.621, 23.817], [7.771, 2.7, 18.124], [10.139, 8.124, 22.301], [2.484, 9.554, 17.784], [5.038, 9.849, 18.26], [10.368, 10.025, 18.1], [1.01, 1.126, 23.776], [8.696, 1.121, 23.818], [10.274, 2.692, 18.246], [9.024, 6.374, 22.007], [3.453, 4.626, 23.814], [5.686, 5.971, 14.351], [3.674, 2.674, 14.143], [4.772, 7.852, 16.366], [0.312, 0.01, 12.994], [6.744, 4.888, 12.125], [1.966, 5.04, 15.307], [1.33, 2.459, 15.475], [4.08, 1.156, 12.445], [0.132, 6.96, 13.384], [5.759, 9.59, 15.692], [6.677, 1.297, 14.821], [5.605, 2.464, 11.944], [5.085, 4.531, 20.179], [0.551, 8.915, 14.228], [5.387, 10.01, 12.729], [1.533, 9.32, 15.961], [3.838, 4.688, 14.581], [5.76, 7.409, 12.151], [9.09, 8.172, 18.07]]}, "structure_after_r2SCAN": {"cell_angstrom": [10.5, 10.5, 29.0], "elements": "Si Si Si O O Si O Si O O O O O Si O Si O Si O O O Si O O Si O O O O O Si Si Si O Si Si O Si O O O O Si O Si O O O O O Si Si O O O Si Si O O O Si O O Si O O O O O O O O Hf O O O Hf O O O O O O O O O O O Hf Hf O O O O Hf O Hf Hf Hf Hf Hf O O O O Hf O Hf O Hf Hf O O O O Hf O O Hf O Hf Hf Hf O O Hf Hf O Hf Hf O O O O Hf O O O O O O O O O O O Hg O O O Yb Yb Hg Hg O O O O Hg Yb O Yb", "tags": "100000100111101010100010000011111100110000011010001111111110111101101000122212212212222111111221112121211212122211211122211221112212212111221221111111111111111111", "positions_angstrom": [[5.688, 5.62, 12.716], [4.351, 6.326, 8.764], [2.448, 8.462, 7.916], [2.838, 4.144, 6.076], [7.627, 9.33, 5.218], [5.653, 1.527, 7.665], [5.23, 0.67, 8.938], [7.677, 0.293, 5.912], [6.146, 0.677, 6.346], [10.309, 3.429, 10.191], [7.446, 2.87, 14.296], [3.746, 6.347, 10.277], [4.3, 4.805, 12.236], [7.079, 5.138, 6.018], [7.363, 8.848, 11.302], [1.261, 4.443, 6.325], [2.248, 4.248, 10.428], [0.442, 7.311, 6.266], [4.876, 8.984, 10.35], [1.574, 8.473, 6.532], [0.241, 3.421, 5.524], [9.214, 2.897, 5.84], [8.454, 2.608, 11.84], [8.537, 1.519, 5.181], [8.112, 7.9, 5.848], [5.745, 7.101, 8.606], [7.882, 7.853, 7.469], [10.353, 6.924, 7.717], [9.048, 1.228, 9.661], [3.171, 0.932, 16.363], [0.189, 7.403, 9.228], [8.503, 7.74, 10.939], [2.506, 1.446, 14.978], [0.427, 5.991, 10.011], [7.291, 6.694, 8.458], [4.309, 4.074, 6.754], [9.822, 3.96, 16.391], [7.165, 3.042, 12.678], [3.362, 9.729, 8.264], [4.557, 2.524, 7.066], [8.149, 4.062, 5.456], [8.451, 0.153, 7.33], [8.473, 1.536, 8.198], [9.251, 7.181, 12.225], [4.119, 10.235, 9.608], [7.405, 5.312, 7.61], [1.506, 8.32, 9.222], [3.285, 7.091, 7.83], [7.002, 2.208, 8.268], [9.685, 7.836, 5.414], [5.776, 8.678, 11.667], [9.667, 2.095, 10.89], [7.893, 6.576, 9.94], [2.2, 6.054, 18.133], [0.301, 1.264, 11.698], [8.894, 5.192, 15.707], [0.909, 3.564, 16.11], [9.631, 8.378, 9.955], [9.084, 5.176, 14.135], [4.376, 4.826, 8.188], [3.008, 5.368, 11.323], [2.491, 0.218, 13.941], [2.091, 5.866, 12.576], [0.859, 4.462, 9.57], [0.984, 4.418, 7.945], [3.294, 0.548, 10.694], [1.691, 3.342, 17.535], [9.368, 2.627, 7.438], [9.374, 6.693, 16.171], [7.318, 6.586, 5.283], [1.026, 5.926, 5.688], [5.529, 4.662, 5.828], [0.814, 9.429, 19.648], [3.362, 5.939, 21.983], [5.849, 0.693, 23.742], [3.362, 9.439, 21.985], [5.983, 2.457, 19.671], [5.892, 5.94, 21.785], [0.644, 5.935, 21.806], [7.187, 4.322, 19.58], [5.848, 4.191, 23.74], [3.05, 0.685, 23.803], [10.017, 0.637, 20.22], [8.289, 7.687, 23.806], [0.604, 4.186, 23.762], [5.849, 7.696, 23.735], [8.619, 2.432, 21.991], [7.248, 0.698, 20.116], [6.157, 9.453, 19.711], [3.5, 7.665, 18.438], [4.137, 4.529, 16.366], [9.899, 4.076, 20.121], [1.975, 4.174, 19.906], [5.891, 9.446, 21.781], [1.901, 5.936, 23.386], [7.513, 4.744, 16.465], [0.852, 6.006, 19.674], [8.698, 3.918, 18.32], [9.736, 0.684, 22.286], [8.629, 0.643, 18.68], [7.142, 9.437, 23.37], [2.062, 7.789, 19.908], [0.646, 9.437, 21.805], [1.948, 0.808, 19.455], [9.76, 5.769, 18.38], [1.901, 2.435, 23.385], [7.329, 7.756, 20.013], [9.734, 4.184, 22.288], [4.686, 5.894, 18.341], [7.142, 5.937, 23.372], [1.901, 9.436, 23.386], [8.618, 9.435, 21.989], [6.897, 6.682, 17.822], [7.428, 9.608, 18.093], [5.894, 2.435, 21.783], [0.802, 2.527, 19.701], [4.442, 2.441, 18.286], [4.732, 0.703, 20.107], [7.142, 2.434, 23.372], [3.049, 7.686, 23.802], [4.48, 4.189, 22.266], [3.405, 4.275, 18.381], [6.18, 6.093, 19.73], [0.646, 2.431, 21.804], [3.364, 2.438, 21.987], [5.611, 5.884, 16.411], [3.54, 0.607, 18.282], [4.748, 7.704, 20.111], [4.479, 7.69, 22.264], [4.481, 0.689, 22.266], [10.076, 7.731, 20.084], [0.605, 7.688, 23.763], [8.288, 4.184, 23.804], [7.388, 2.257, 18.132], [9.735, 7.687, 22.288], [2.168, 9.226, 17.813], [4.676, 9.46, 18.268], [10.008, 9.601, 18.14], [0.605, 0.688, 23.763], [8.291, 0.683, 23.804], [9.898, 2.262, 18.291], [8.619, 5.936, 21.994], [3.048, 4.188, 23.801], [5.422, 5.716, 14.329], [3.425, 2.546, 14.168], [4.464, 7.562, 16.351], [0.394, -0.41, 12.8], [6.895, 4.638, 12.348], [1.415, 4.767, 15.137], [1.038, 2.128, 15.318], [4.092, 0.954, 12.552], [0.154, 6.409, 13.478], [5.423, 9.375, 15.664], [6.632, 1.117, 15.065], [5.856, 2.138, 12.41], [4.71, 4.158, 20.141], [0.562, 8.449, 14.11], [5.244, 9.657, 12.832], [1.38, 8.939, 15.917], [3.374, 4.615, 14.349], [5.7, 7.093, 12.101], [8.719, 7.748, 18.247]]}, "run_times": ["melt and quench of 2 cells with the learned potential PET-MAD, 64 runs (162 atoms): 2,066 to 5,110 s each on 4 vCPUs (AMD EPYC, Intel Xeon).", "r²SCAN relaxation in VASP, 114 runs (162 atoms): 1,235 to 19,064 s each on 16 vCPUs (AMD EPYC, Intel Xeon).", "HSE06 single point in VASP, 3 runs (162 atoms): 1,603 to 1,974 s each on 16 vCPUs (AMD EPYC)."]}